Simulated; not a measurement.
{"formula": "Sc3CoAl3Sn2", "space_group": "P-62m", "property": "optical response and colour of a metal", "method": {"name": "r²SCAN", "program": "dft", "known_error": "In our tests on 21 metals, its reflectance near 633 nm missed the measured one by 4 percentage points in the median, but by 19 to 28 in copper, TiN and AuAl₂, and in an earlier test by 38 in VN."}, "notes": ["The spectrum is that of independent particles, without local fields or spin–orbit coupling. The free electrons' damping isn't calculated, but taken as 0.1 eV. The transitions between bands are smeared by 0.1 eV, and their lifetimes, which would smooth peaks and dips, are left out.", "A reflectance is a flat surface's at normal incidence, and the colour is that of its mirror reflection in daylight. They and ε are means over polarisations. The film is free-standing and has that mean ε, and the sunlight is AM1.5G. The sphere is far smaller than the wavelength, and a value for a range is a mean over photon energy. The dip is the lowest clear local minimum from 390 to 750 nm, and its place is only rough.", "The lowest plasmon is taken as the first energy at which ε₁ rises through zero with an ε₂ under 2, or under 5 if that zero is sharp. The strongest peak of energy loss can lie far higher. Over 8 eV ε₁ often grazes zero, so the plasmon can be many eV wide, and another zero could have counted. Its energy hasn't been tested against measurement.", "The remaining notes are on the crystal's structure and ground state.", "r²SCAN puts the magnetic metals Cr, Fe and Co too low in energy beside many of their compounds, so one that has been made can seem unstable, most of all where that element is among its competing phases."], "values": {"unscreened_plasma_energy_of_free_electrons_eV": 3.04, "least_unscreened_plasma_energy_over_polarisations_eV": 2.89, "polarisation_of_plasmon_and_onset": "none, as they are those of the mean ε", "lowest_plasmon_eV": 15.11, "interband_onset_eV": null, "reflectance_percent": {"450 nm": 49, "550 nm": 49, "633 nm": 48, "650 nm": 48}, "permittivity_at_633_nm": {"ε1": 11, "ε2": 20}, "dip_in_reflectance": {"wavelength_nm": 660, "reflectance_percent": 47}, "interband_ε2": {"0.5 eV": 12, "0.75 eV": 11, "1 eV": 15, "1.25 eV": 20, "1.5 eV": 29, "2 eV": 20, "3 eV": 20, "5 eV": 9.8}, "colour_CIELAB": {"L*": 75, "a*": -1, "b*": -1, "C*": 2}, "sunlight_absorbed_by_an_opaque_piece_percent": 50, "daylight_through_a_10_nm_film_percent": 21, "width_of_hyperbolic_range_eV": 0.0, "absorption_of_a_small_sphere_in_water_um2_per_um3": {"400 to 700 nm": 11, "700 to 1350 nm": 3.9}, "mean_interband_ε2_from_800_to_2500_nm": 17}, "structure": {"cell": {"a": 6.963, "c": 4.064}, "sites": [["Sc", "3f", 0.3777, 0, 0], ["Co", "1a", 0, 0, 0], ["Al", "3g", 0.7793, 0, 0.5], ["Sn", "2d", "1/3", "2/3", 0.5]], "relaxed_in": "r²SCAN", "starting_structure": "a calculated one from the Alexandria database"}, "ground_state": {"method": "r²SCAN", "program": "dft", "energy_above_hull_meV_per_atom": 39, "magnetic_order": "none"}, "notes_on_the_results": {"notes": ["The free electrons' plasma energy is 3.04 eV (3.1 across c and 2.9 along c). The mean ε₁ first rises through zero at 0.63 eV, but with an ε₂ of 14 that is too damped to count as a plasmon. The lowest zero that is sharp, or has little loss, is the plasmon at 15.11 eV.", "Up to 8 eV, the mean ε₂ of the transitions between bands has a local peak of 29 at 1.5 eV. It is already over 1 at 0.3 eV, the lowest energy that is looked at, so no onset is given. A clear window, in which it stays under 1 just above the plasmon, is looked for only where the plasmon lies under 5 eV.", "At 633 nm, by axis, ε is 14 + 24i across c and 4.6 + 11i along c. Depending on the polarisation, it reflects 52% across c and 39% along c, a contrast of 13 points.", "The absorption of a small sphere of it in water has no strong, clear peak between 0.5 and 5 eV, but rises to 53 μm² per μm³ by 5 eV. The sphere's plasmon needs ε₁ near −3.5 and a small ε₂.", "From 1.62 eV to 1.81 eV, ε₁ is negative for one polarisation and positive for another, and that is the widest of several such stretches. But to count as hyperbolic it has to be larger in size than ε₂ in both, and no such range is 0.05 eV wide. Within that stretch it comes nearest at 1.72 eV, where ε is 11 + 18i across c and −3.0 + 20i along c."]}, "run_times": {"this_property": ["r²SCAN single point with independent-particle optics (9 atoms, 539 k-points, 116 bands, k·p interpolation between the k-points): 1.9 min on 4 vCPUs (Intel Xeon)."]}}